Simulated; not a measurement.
{"formula": "LaAlTe2", "space_group": "Pm", "property": "effective masses", "method": {"name": "r²SCAN+rVV10 without spin–orbit coupling or phonons, as the bare bands' conductivity masses, averaged over each edge's carriers at 300 K", "program": "The DFT code and BoltzTraP2 26.3.1", "known_error": "In our tests against HSE06 with spin–orbit coupling, r²SCAN's mean masses were 8% off for the electrons of 12 semiconductors and 13% off for the holes of nine, which were mostly too light."}, "notes": ["A carrier's mass is the harmonic mean over directions.", "The distance to the next band is the least at one k-point, among the states within 0.1 eV of the edge.", "Spin–orbit coupling on its heavy atoms can change the masses markedly.", "Coordinates of k are in the reciprocal axes of the conventional cell.", "The remaining notes are on the crystal's structure and ground state.", "Without spin–orbit coupling, a narrow gap in r²SCAN+rVV10 of a compound of Sb, Te, Hg or Tl can be too wide as well as too narrow."], "structure": {"cell": {"a": 4.488, "b": 4.405, "c": 6.33, "beta": 110.51}, "sites": [["La", "1a", 0, 0, 0], ["Al", "1b", 0.3173, 0.5, 0.399], ["Te", "1a", 0.7184, 0, 0.4174], ["Te", "1b", 0.4232, 0.5, 0.8425]], "relaxed_in": "r²SCAN+rVV10", "starting_structure": "a calculated one from the Alexandria database"}, "values": {"electron_mass_mₑ": 0.46, "electron_masses_by_direction_mₑ": {"at 6° from a": 0.28, "along b": 0.53, "at 6° from the normal to the ab plane": 0.93}, "electron_density_of_states_mass_mₑ": 0.75, "effective_density_of_conduction_states_at_300_K_per_cm3": 1.6e+19, "conduction_bottom_at": "near k = (0.01, 0, −0.4)", "distance_to_the_next_conduction_band_eV": 0.7, "hole_mass_mₑ": 0.2, "hole_masses_by_direction_mₑ": {"along b": 0.092, "at 4° from the normal to the bc plane": 0.33, "at 4° from c": 0.92}, "hole_density_of_states_mass_mₑ": 0.44, "effective_density_of_valence_states_at_300_K_per_cm3": 7.3e+18, "valence_top_at": "near k = (0.47, 0, −0.31)", "distance_to_the_next_valence_band_eV": 1.95}, "ground_state": {"method": "r²SCAN+rVV10", "program": "dft", "energy_above_hull_meV_per_atom": 54, "magnetic_order": "none"}, "run_times": {"this_property": ["r²SCAN+rVV10 single point with band energies, 3 runs (4 atoms, 200 k-points): from 15 s (bands at 2 k-points) to 32 s (bands at 250 k-points) on 4 vCPUs (AMD EPYC), summing to 67 s.", "r²SCAN+rVV10 single point with band energies, 3 runs (4 atoms, 200 k-points): from 8 s (bands at 320 k-points) to 10 s (bands at 283 k-points) on 16 vCPUs (AMD EPYC), summing to 27 s.", "BoltzTraP2, band interpolation and Boltzmann transport (4 atoms, 2 bands, 641 irreducible k-points): 11 s on 4 vCPUs (AMD EPYC).", "Together these used 12 vCPU-minutes."]}}